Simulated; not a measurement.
{"material": "amorphous Si₅₁Al₃₈P₁₁ oxide", "family": "silicate glasses and oxynitrides", "design": {"base": "Si", "second": "P", "second_percent": 11, "third": "Al", "third_percent": 38, "fourth": null, "fourth_percent": 0, "nitrogen": 0}, "nominal_atomic_percent": {"Al": 13.26, "O": 65.1, "P": 3.84, "Si": 17.8}, "method": "One cell of this glass, which learned potentials quenched from the melt and DFT then relaxed. One cell's values scatter about the glass's. Springs kept the hot anions from pairing. So fast a quench leaves more disorder than a real glass has, and the composition may really crystallise or unmix. VASP then calculated the cells in r²SCAN+rVV10 at one k-point, without spin. A cell counts as relaxed if no force is over 0.15 eV/Å. A learned potential proposes how the ions follow a strain or a field, and directions in which it slides are pinned. That can leave one cell's modulus a fifth too high. The moduli are Voigt's averages, an upper bound. Neighbours are counted within 1.32 times the cation's usual distance to its three nearest anions, and their means are over the cations. The mean bond length averages each kind of bond's median. The formation energy is from the elements' crystals and molecules, whose runs had their own cutoff and k-meshes, with no correction. The electrons' responses are plain r²SCAN's. The spectrum is of independent electrons on a finer mesh, with the empty bands raised by HSE06's shift. Tauc's line is fitted where α is 30,000 to 200,000 per cm, and no gap is given where it ends well below the cells' lowest transitions. The index is at 633 nm, from ε∞ in a finite field, with that spectrum's dispersion.", "check_against_measurements": {"summary": "Against measurements on dense films and bulk glasses of oxides and oxynitrides, this method's mean error, and its root-mean-square error in a change, were: density 1% low and 5% (45 cases); Young's modulus 18% low and 21% (29 cases); index 1% high and 3% (34 cases); dielectric constant κ 3% low and 37% (76 cases); Tauc gap 13% low and 23% (31 cases, and 1 with no value). Over amorphous materials of all sorts, they were 1% high and 2% for 50 bond lengths, and 1% high and 13% for 53 coordination numbers. No formation energy or thermal conductivity was compared.", "properties": {"density": {"bar": "met", "least_change_taken_as_resolved": "12%"}, "Young's modulus": {"bar": "missed, with an error in a change of 21% (23% among films), against a bar of 11% and 64% for predicting no change", "least_change_taken_as_resolved": "26%"}, "refractive index": {"bar": "missed, with an error in a change of 4.1% among films, against a bar of 3.5% and 19% for predicting no change", "least_change_taken_as_resolved": "7%"}, "dielectric constant κ": {"bar": "missed, with an error in a change of 37% (45% among films), against a bar of 15% and 90% for predicting no change", "least_change_taken_as_resolved": "57%"}, "Tauc gap": {"bar": "missed, with an error in a change of 23%, against a bar of 9% and 39% for predicting no change", "least_change_taken_as_resolved": "26%"}, "mean bond length": {"bar": "missed, with an error in a change of 2.7% among films, against a bar of 2% and 22% for predicting no change", "least_change_taken_as_resolved": "4%"}, "mean coordination number": {"bar": "missed, with an error in a change of 13% (15% among films), against a bar of 10% and 69% for predicting no change", "least_change_taken_as_resolved": "17%"}}}, "atoms_in_the_cell": {"Al": 14, "O": 67, "P": 4, "Si": 18}, "density_g_per_cm3": 2.487, "youngs_modulus_gpa": 82.846, "mean_coordination": 4.167, "mean_bond_length_angstrom": 1.676, "formation_energy_ev_per_atom": -2.94, "static_dielectric_constant": 5.119, "refractive_index": 1.525, "tauc_gap_ev": 6.538, "bulk_modulus_gpa": 57.015, "shear_modulus_gpa": 32.932, "electronic_dielectric_constant": 2.299, "hse06_gap_between_levels_at_gamma_ev": 6.037, "failures": [], "structure_from_the_learned_potential": {"cubic_cell_side_angstrom": 11.141, "positions_angstrom": {"Al": [[8.873, 1.823, 8.937], [2.723, 2.809, 1.85], [5.143, 1.294, 2.115], [9.782, 3.525, 4.876], [4.267, 0.012, 9.468], [6.805, 7.261, 10.673], [9.11, 6.08, 11.132], [1.059, 8.57, 7.246], [9.261, 4.983, 7.708], [6.134, 4.274, 6.262], [1.648, 4.408, 4.329], [7.323, 4.24, 9.23], [1.552, 11.002, 7.269], [10.906, 7.376, 4.193]], "O": [[6.051, 3.716, 4.611], [3.151, 7.219, 1.844], [0.305, 5.715, 4.334], [4.022, 1.578, 8.889], [3.723, 4.198, 9.185], [6.404, 7.93, 4.459], [1.589, 0.866, 4.429], [10.078, 4.731, 6.147], [2.819, 3.117, 4.609], [4.078, 1.134, 5.537], [2.318, 4.63, 2.585], [7.482, 4.516, 7.442], [3.315, 8.15, 10.415], [1.797, 4.943, 6.047], [9.076, 9.269, 8.128], [7.119, 8.175, 6.709], [1.51, 9.949, 8.698], [0.936, 8.729, 0.053], [1.903, 1.459, 6.843], [9.212, 7.667, 4.503], [8.146, 1.169, 10.376], [0.05, 10.066, 6.763], [4.714, 5.471, 3.063], [2.493, 3.098, 0.163], [3.888, 5.194, 0.511], [5.985, 5.997, 5.954], [5.516, 7.58, 0.579], [9.068, 3.604, 9.049], [6.785, 4.094, 2.085], [1.707, 5.403, 10.169], [4.552, 2.929, 2.473], [1.466, 10.445, 1.801], [10.041, 9.694, 1.227], [2.505, 9.522, 6.452], [0.391, 7.388, 6.083], [0.096, 5.528, 7.953], [6.512, 1.219, 1.073], [10.081, 0.673, 8.355], [0.362, 8.21, 2.789], [6.941, 8.13, 9.215], [10.356, 0.896, 3.473], [5.43, 0.25, 3.414], [7.898, 8.99, 2.658], [1.186, 2.092, 2.301], [7.529, 5.65, 10.31], [10.497, 6.446, 10.253], [8.886, 6.672, 7.99], [8.804, 4.164, 3.712], [3.997, 9.578, 1.445], [3.504, 1.001, 1.509], [8.928, 2.294, 5.77], [7.631, 10.209, 0.395], [8.762, 10.985, 6.192], [6.762, 1.088, 5.412], [4.295, 9.936, 8.237], [6.073, 3.149, 9.575], [5.204, 10.111, 5.735], [5.865, 11.11, 10.174], [5.011, 3.344, 7.138], [1.306, 7.653, 8.807], [4.612, 7.888, 6.4], [7.622, 1.485, 7.703], [8.375, 7.718, 0.403], [2.847, 10.616, 10.584], [0.258, 3.03, 4.358], [9.226, 4.965, 1.259], [7.663, 6.369, 2.817]], "P": [[7.022, 0.404, 11.046], [6.03, 7.473, 5.886], [0.489, 1.606, 3.563], [8.012, 1.206, 6.261]], "Si": [[2.937, 4.424, 10.553], [8.543, 9.155, 1.204], [4.147, 9.439, 6.749], [0.626, 6.214, 9.344], [0.419, 9.216, 1.537], [8.175, 4.857, 2.455], [5.348, 0.373, 4.975], [7.858, 7.714, 3.648], [2.895, 10.714, 1.103], [8.038, 8.002, 8.073], [0.395, 5.664, 6.214], [2.617, 1.772, 5.414], [1.982, 9.011, 9.982], [3.488, 5.65, 2.017], [4.713, 3.01, 8.672], [4.024, 8.093, 0.76], [9.762, 10.536, 7.429], [5.557, 4.081, 3.149]]}}, "structure_relaxed_by_dft": {"cubic_cell_side_angstrom": 11.155, "positions_angstrom": {"Al": [[8.907, 1.829, 8.966], [2.732, 2.806, 1.853], [5.153, 1.299, 2.118], [9.787, 3.527, 4.883], [4.276, 0.001, 9.479], [6.815, 7.274, 10.679], [9.116, 6.089, 11.129], [1.059, 8.58, 7.25], [9.276, 4.991, 7.715], [6.151, 4.283, 6.273], [1.648, 4.421, 4.336], [7.335, 4.244, 9.235], [1.559, 11.012, 7.292], [10.913, 7.394, 4.211]], "O": [[6.06, 3.733, 4.621], [3.155, 7.226, 1.84], [0.307, 5.732, 4.336], [4.035, 1.572, 8.904], [3.724, 4.191, 9.196], [6.41, 7.932, 4.472], [1.586, 0.874, 4.439], [10.09, 4.735, 6.149], [2.812, 3.126, 4.621], [4.076, 1.134, 5.54], [2.324, 4.633, 2.594], [7.5, 4.511, 7.447], [3.314, 8.154, 10.426], [1.801, 4.963, 6.053], [9.098, 9.278, 8.13], [7.129, 8.192, 6.717], [1.512, 9.959, 8.716], [0.933, 8.734, 0.058], [1.903, 1.46, 6.862], [9.213, 7.658, 4.517], [8.144, 1.155, 10.378], [0.059, 10.083, 6.77], [4.722, 5.477, 3.054], [2.485, 3.101, 0.167], [3.882, 5.191, 0.509], [6.006, 6.009, 5.985], [5.523, 7.581, 0.573], [9.081, 3.616, 9.062], [6.79, 4.086, 2.089], [1.708, 5.41, 10.173], [4.551, 2.932, 2.48], [1.471, 10.458, 1.797], [10.05, 9.705, 1.221], [2.509, 9.531, 6.465], [0.378, 7.405, 6.09], [0.087, 5.541, 7.957], [6.511, 1.211, 1.064], [10.101, 0.673, 8.367], [0.354, 8.231, 2.804], [6.96, 8.151, 9.228], [10.378, 0.904, 3.468], [5.457, 0.27, 3.426], [7.905, 8.989, 2.658], [1.198, 2.101, 2.319], [7.537, 5.665, 10.304], [10.509, 6.454, 10.261], [8.894, 6.68, 7.98], [8.824, 4.165, 3.702], [4.003, 9.589, 1.44], [3.512, 1.002, 1.517], [8.924, 2.297, 5.76], [7.63, 10.219, 0.4], [8.774, 11.01, 6.205], [6.762, 1.09, 5.46], [4.301, 9.942, 8.246], [6.079, 3.161, 9.593], [5.212, 10.128, 5.744], [5.872, 11.114, 10.186], [5.028, 3.346, 7.149], [1.307, 7.664, 8.817], [4.631, 7.901, 6.407], [7.654, 1.504, 7.724], [8.383, 7.723, 0.401], [2.857, 10.63, 10.593], [0.255, 3.035, 4.369], [9.222, 4.979, 1.248], [7.656, 6.364, 2.83]], "P": [[7.027, 0.395, 11.054], [6.045, 7.482, 5.901], [0.493, 1.617, 3.573], [8.024, 1.217, 6.282]], "Si": [[2.932, 4.423, 10.56], [8.549, 9.164, 1.202], [4.153, 9.45, 6.753], [0.624, 6.221, 9.35], [0.415, 9.23, 1.543], [8.18, 4.859, 2.453], [5.358, 0.382, 4.988], [7.861, 7.716, 3.655], [2.901, 10.728, 1.099], [8.054, 8.016, 8.079], [0.388, 5.676, 6.216], [2.617, 1.779, 5.429], [1.978, 9.013, 9.995], [3.488, 5.655, 2.015], [4.723, 3.007, 8.683], [4.032, 8.099, 0.756], [9.782, 10.551, 7.437], [5.56, 4.084, 3.155]]}}, "run_times": ["melt and quench on the learned potential PET-MAD-S 1.6 (with VASP's single points, to correct its pressure), 6 runs (97 to 103 atoms): 7,112 to 7,988 s each on 4 vCPUs (AMD EPYC).", "r²SCAN+rVV10 relaxation in VASP, 6 runs (97 to 103 atoms): 191 to 763 s each on 16 vCPUs (AMD EPYC, Intel Xeon).", "r²SCAN response to a field in VASP, 4 runs (98 to 103 atoms): 670 to 2,358 s each on 16 vCPUs (AMD EPYC, Intel Xeon).", "r²SCAN response to a field in VASP (again, by damped steps, as the Born charges had missed their sum rule) (103 atoms): 1,613 s on 16 vCPUs (AMD EPYC).", "r²SCAN+rVV10 force constants in VASP, 4 runs (98 to 103 atoms): 583 to 713 s each on 16 vCPUs (AMD EPYC).", "r²SCAN+rVV10 elastic constants in VASP, 6 runs (97 to 103 atoms): 578 to 1,243 s each on 16 vCPUs (AMD EPYC, Intel Xeon).", "HSE06 levels in VASP, 4 runs (98 to 103 atoms): 117 to 163 s each on 16 vCPUs (AMD EPYC, Intel Xeon).", "r²SCAN optical spectrum in VASP, 4 runs (98 to 103 atoms): 295 to 835 s each on 16 vCPUs (AMD EPYC, Intel Xeon)."]}